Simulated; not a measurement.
{"formula": "AlVO4", "space_group": "P-1", "property": "dielectric response", "method": {"name": "r²SCAN perturbation theory, at 0 K", "program": "dft", "known_error": "In our tests against measurements, in r²SCAN, electronic permittivities under 5, in transition metals' compounds, were typically 10% off (4 crystals), and static ones under 20 were 4% off (85, mostly measured at room temperature)."}, "notes": ["The indices and the reflectance, at normal incidence, hold well below the gap and above the vibrations, and the polarisability is by Clausius and Mossotti's relation. A single permittivity is a mean over directions, and the single index and the reflectance follow from the mean electronic permittivity. The principal indices are listed lowest first, and the birefringence is their spread.", "Tensors have x along a and y in the plane of a and b, and a Born tensor is that of the atom at its site's listed position, with a row for each direction of the field. An element's sites are numbered in the structure's order.", "The listed frequencies are harmonic, at Γ and transverse, with each degenerate set given once. Stability away from Γ wasn't calculated.", "The remaining notes are on the crystal's structure and ground state.", "In our tests on thirteen oxides of pentavalent V, the gap in r²SCAN was from 13% narrower than the measured one to 30% wider, and more often wider."], "values": {"static_permittivity": 8.65, "electronic_permittivity": 3.61, "ionic_permittivity": 5.04, "refractive_index": 1.9, "principal_refractive_indices": [1.887, 1.901, 1.914], "birefringence": 0.027, "reflectance_below_the_gap": 0.096, "electronic_polarisability_Å3_per_formula_unit": 7.86, "static_permittivity_tensor": [[9.38, 0.11, -0.15], [0.11, 8.25, -0.49], [-0.15, -0.49, 8.34]], "electronic_permittivity_tensor": [[3.66, 0.01, -0.01], [0.01, 3.62, 0], [-0.01, 0, 3.56]], "born_charges_e": [{"site": "Al1", "mean": 3.85, "tensor": [[3.99, -0.33, 0.01], [0.11, 3.67, -0.08], [-0.02, -0.3, 3.88]]}, {"site": "Al2", "mean": 4.24, "tensor": [[4.04, 0.24, 0.26], [0.04, 4.28, -0.11], [-0.42, 0.52, 4.39]]}, {"site": "Al3", "mean": 3.5, "tensor": [[4.02, 0.05, -0.29], [0.1, 3.66, -0.37], [-0.02, -0.17, 2.82]]}, {"site": "V1", "mean": 3.72, "tensor": [[3.61, -0.05, -0.02], [0.14, 3.84, 0.16], [-0.09, 0.13, 3.71]]}, {"site": "V2", "mean": 3.74, "tensor": [[3.95, -0.18, -0.02], [-0.07, 3.57, -0.29], [0.13, -0.44, 3.69]]}, {"site": "V3", "mean": 3.47, "tensor": [[3.57, 0.08, 0.04], [-0.22, 3.6, 0.22], [0.12, 0.22, 3.24]]}, {"site": "O1", "mean": -1.74, "tensor": [[-2.77, 0.71, 0.58], [0.55, -1.24, -0.14], [0.83, -0.22, -1.19]]}, {"site": "O2", "mean": -2.12, "tensor": [[-1.12, 0.2, -0.27], [-0.12, -1.75, -0.32], [-0.28, -0.14, -3.47]]}, {"site": "O3", "mean": -1.58, "tensor": [[-0.98, 0.15, -0.06], [0.22, -2.31, 1.07], [-0.14, 1.08, -1.46]]}, {"site": "O4", "mean": -2.12, "tensor": [[-2.78, 0.9, 0.55], [0.74, -1.89, -0.29], [0.79, -0.42, -1.69]]}, {"site": "O5", "mean": -1.73, "tensor": [[-0.84, 0, -0.27], [-0.19, -1.4, -0.97], [-0.28, -0.97, -2.95]]}, {"site": "O6", "mean": -2.19, "tensor": [[-3.03, -0.93, -0.08], [-1.08, -2.24, 0.43], [-0.12, 0.16, -1.31]]}, {"site": "O7", "mean": -1.71, "tensor": [[-2.98, 0.13, -0.93], [0.05, -0.86, 0.05], [-0.89, 0.03, -1.31]]}, {"site": "O8", "mean": -1.65, "tensor": [[-0.88, 0.3, -0.23], [0.37, -2.34, 0.97], [-0.2, 1.16, -1.72]]}, {"site": "O9", "mean": -2.07, "tensor": [[-2.68, 0.1, 1.11], [0.21, -1.19, -0.2], [0.91, -0.21, -2.32]]}, {"site": "O10", "mean": -1.78, "tensor": [[-0.95, -0.37, -0.32], [-0.14, -2.34, -1.32], [-0.1, -1.31, -2.04]]}, {"site": "O11", "mean": -2.15, "tensor": [[-3.1, -1.06, -0.1], [-0.85, -2.07, 0.45], [-0.19, 0.16, -1.29]]}, {"site": "O12", "mean": -1.68, "tensor": [[-1.07, 0.08, 0.02], [0.12, -3.01, 0.74], [-0.02, 0.7, -0.95]]}], "infrared_active_frequencies_cm-1": [138, 143, 152, 168, 171, 186, 203, 219, 228, 249, 258, 266, 280, 292, 306, 315, 318, 323, 339, 343, 348, 361, 376, 381, 386, 415, 422, 427, 443, 449, 451, 467, 473, 505, 527, 537, 560, 576, 611, 703, 732, 760, 823, 864, 900, 921, 948, 966, 979, 995, 1057], "permittivity_that_each_adds": [0.02, 0.0, 0.02, 0.0, 0.03, 0.0, 0.04, 0.01, 0.04, 0.04, 0.1, 0.06, 0.16, 0.09, 0.01, 0.33, 0.04, 0.13, 0.13, 0.07, 0.12, 0.01, 0.01, 0.16, 0.03, 0.21, 0.28, 0.19, 0.23, 0.22, 0.4, 0.16, 0.1, 0.04, 0.04, 0.08, 0.02, 0.17, 0.14, 0.34, 0.34, 0.01, 0.0, 0.01, 0.04, 0.06, 0.1, 0.05, 0.04, 0.13, 0.0], "other_optical_frequencies_cm-1": [100, 117, 127, 140, 152, 153, 173, 176, 188, 197, 215, 220, 225, 244, 253, 288, 293, 303, 314, 323, 332, 338, 347, 367, 374, 386, 394, 404, 409, 430, 434, 436, 445, 457, 465, 475, 484, 522, 541, 567, 580, 615, 692, 731, 821, 831, 865, 911, 921, 932, 969, 973, 1003, 1035], "highest_polar_longitudinal_frequency_cm-1": 1084}, "structure": {"cell": {"a": 6.523, "b": 7.744, "c": 9.119, "alpha": 96.2, "beta": 107.21, "gamma": 101.43}, "sites": [["Al", "2i", 0.0372, 0.1926, 0.4924], ["Al", "2i", 0.251, 0.8004, 0.0918], ["Al", "2i", 0.4609, 0.383, 0.7102], ["V", "2i", 0.0029, 0.4963, 0.7553], ["V", "2i", 0.196, 0.1003, 0.8439], ["V", "2i", 0.4832, 0.1997, 0.3751], ["O", "2i", 0.0425, 0.2006, 0.9255], ["O", "2i", 0.0493, 0.0233, 0.6427], ["O", "2i", 0.0493, 0.349, 0.3521], ["O", "2i", 0.1553, 0.3685, 0.6741], ["O", "2i", 0.1594, 0.5977, 0.9319], ["O", "2i", 0.2486, 0.6354, 0.2365], ["O", "2i", 0.2528, 0.7971, 0.5326], ["O", "2i", 0.2578, 0.9351, 0.9343], ["O", "2i", 0.3546, 0.2267, 0.5239], ["O", "2i", 0.3583, 0.0093, 0.2461], ["O", "2i", 0.4563, 0.2428, 0.8612], ["O", "2i", 0.4778, 0.3818, 0.2851]], "relaxed_in": "r²SCAN", "starting_structure": "a calculated one from the Materials Project"}, "ground_state": {"method": "r²SCAN", "program": "dft", "energy_above_hull_meV_per_atom": 0, "magnetic_order": "none"}, "notes_on_the_results": {"notes": ["Of the 5.04 that the ions add to the mean permittivity, 0.40 comes from the vibration at 451 cm⁻¹ (kinetic energy 60% O and 32% Al). The lowest vibration that adds 0.1 or more is at 280 cm⁻¹ (75% O, 12% V and 12% Al), and adds 0.16. The polar vibrations' mean frequency, weighted by what each adds and taken over inverse squares, is 408 cm⁻¹. That leaves out those under 203 cm⁻¹, which together add only 0.06.", "The lowest optical vibration's kinetic energy is 60% O, 26% V and 14% Al, and the highest one's 80% O and 18% V.", "The structure's symmetry forbids piezoelectricity."]}, "run_times": {"this_property": ["r²SCAN DFPT Γ-point phonons, permittivity and Born charges with their ground state (36 atoms, 24 k-points): 32 min on 16 vCPUs (AMD EPYC)."]}}